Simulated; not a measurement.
{"formula": "K2ZrGe2O7", "space_group": "C2/c", "property": "electric field gradients and quadrupole couplings", "method": {"name": "r²SCAN", "program": "dft", "known_error": "In our tests on 74 crystals, 83 quadrupole couplings of various elements lay typically 10% from the measured ones, and within 25% four times in five, though small ones can be far off."}, "notes": ["The gradients are for atoms at rest. Vzz is the tensor's principal value of largest size. A coupling is the size of eQVzz/h, for the isotope's tabulated quadrupole moment Q (Stone, IAEA, INDC(NDS)-0833, 2021). A site's number counts its element's sites in the structure's order.", "The remaining notes are on the crystal's structure and ground state.", "The gap in r²SCAN is typically 20 to 30% too narrow, by our tests."], "caution": "Some of these results are doubtful; see the notes after them.", "values": {"sites": {"K": {"Vzz_1e21_V_per_m2": 1.72, "asymmetry": 0.16, "Vzz_axis": "at 85° to its shortest bond (to O)", "isotope": "39K", "quadrupole_coupling_size_MHz": 2.51, "highest_NQR_line_MHz": 1.26}, "Zr": {"Vzz_1e21_V_per_m2": -3.39, "asymmetry": 0.99, "isotope": "91Zr", "quadrupole_coupling_size_MHz": 14.4, "highest_NQR_line_MHz": 3.82}, "Ge": {"Vzz_1e21_V_per_m2": 6.85, "asymmetry": 0.31, "isotope": "73Ge", "quadrupole_coupling_size_MHz": 32.5, "highest_NQR_line_MHz": 5.37}, "O1": {"Vzz_1e21_V_per_m2": 9.8, "asymmetry": 0.55, "isotope": "17O", "quadrupole_coupling_size_MHz": 6.07, "highest_NQR_line_MHz": 1.73}, "O2": {"Vzz_1e21_V_per_m2": 9.18, "asymmetry": 0.16, "isotope": "17O", "quadrupole_coupling_size_MHz": 5.68, "highest_NQR_line_MHz": 1.7}, "O3": {"Vzz_1e21_V_per_m2": 8.92, "asymmetry": 0.14, "isotope": "17O", "quadrupole_coupling_size_MHz": 5.52, "highest_NQR_line_MHz": 1.65}, "O4": {"Vzz_1e21_V_per_m2": 9.49, "asymmetry": 0.05, "isotope": "17O", "quadrupole_coupling_size_MHz": 5.87, "highest_NQR_line_MHz": 1.76}}}, "structure": {"cell": {"a": 9.992, "b": 5.56, "c": 12.964, "beta": 105.21}, "sites": [["K", "8f", 0.1502, 0.2088, 0.6795], ["Zr", "4c", 0.25, 0.25, 0], ["Ge", "8f", 0.0363, 0.2811, 0.3781], ["O", "4e", 0, 0.1391, 0.25], ["O", "8f", 0.1221, 0.4488, 0.8716], ["O", "8f", 0.1268, 0.3404, 0.1022], ["O", "8f", 0.1319, 0.0599, 0.4587]], "relaxed_in": "r²SCAN", "starting_structure": "a measured one from the Crystallography Open Database"}, "ground_state": {"method": "r²SCAN", "program": "dft", "energy_above_hull_meV_per_atom": 0, "magnetic_order": "none"}, "notes_on_the_results": {"notes": ["Where the asymmetry is near 1, Vzz's sign and axis say little."]}, "run_times": {"this_property": ["r²SCAN single point with electric field gradients (24 atoms, 120 k-points): 9 s on 16 vCPUs (AMD EPYC)."]}}